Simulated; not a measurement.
{"formula": "Dy", "space_group": "P6_3/mmc", "property": "sound speeds, the Debye temperature, and rough estimates of the thermal conductivity", "method": {"name": "Christoffel's equation for sound, starting from the crystal as relaxed in vdW-DF3-opt2", "program": "VASP 6.6.1", "run_in": "vdW-DF3-opt2", "by_quantity": ["Debye temperature, longitudinal speed of sound, transverse speed of sound: vdW-DF3-opt2, from the elastic constants"], "in_general": "The elastic constants, from strained cells in the ground state's own method, give the speeds and the Debye temperature. Cahill's model gives the conductivity of a glass, and Slack's formula a rough one for the crystal, with no scattering calculated and the anharmonicity guessed from Poisson's ratio. In our test on 51 measured crystals, with r²SCAN's elastic constants, Slack's was typically off by a factor of 2.6, either way. The ground state's own program gives the stresses. Our own scripts fit the elastic constants to them, and apply the published formulas.", "caveats": ["Our PAW files hold the 4f electrons of Dy in the core, as those of a trivalent ion, so its 4f moments and levels are left out unless a method treats that shell by name."]}, "values": {"longitudinal_sound_speed_of_a_polycrystal_in_km/s": 2.95, "shear_sound_speed_of_a_polycrystal_in_km/s": 1.7, "Debye_mean_of_the_sound_speeds_in_km/s": 1.89, "highest_sound_speed_in_any_direction_in_km/s": 3.17, "lowest_sound_speed_in_any_direction_in_km/s": 1.65, "acoustic_impedance_of_a_polycrystal_in_MRayl": 26.3, "Debye_temperature_from_the_elastic_constants_in_K": 180, "least_lattice_thermal_conductivity_at_300_K_by_Cahill's_model_in_W/(m_K)": 0.36, "lattice_thermal_conductivity_at_300_K_by_Slack's_formula_in_W/(m_K)": null}, "structure": {"cell": {"a": 3.551, "c": 5.546}, "sites": [["Dy", "2c", "1/3", "2/3", 0.25]], "relaxed_in": "vdW-DF3-opt2", "starting_structure": "a measured one from the Crystallography Open Database"}, "notes_on_the_results": {"notes": ["Sound, from the elastic constants by VASP's vdW-DF3-opt2: in a polycrystal 2.95 km/s lengthwise and 1.70 in shear, from a bulk modulus of 43.1 GPa, a shear modulus of 25.7 GPa and a density of 8.91 g/cm³. Its acoustic impedance is 26.3 MRayl.", "The three waves' speeds in km/s are 2.89, 1.71 and 1.65 along a; 3.17, 1.65 and 1.65 along c. Over all directions they range from 1.65 to 3.17.", "Debye temperature: 180 K, from a mean speed of 1.89 km/s, which is over the single crystal's directions and weights the slowest waves most.", "Cahill's model gives 0.36 W/(m K) at 300 K for the conductivity that its lattice would have as a glass, which is roughly the least that it could have.", "In vdW-DF3-opt2 it is a metal, whose electrons carry and scatter heat, so Slack's estimate is left out."]}, "run_times": {"this_calculation": ["The learned potential PET-OMat, finite-difference Hessian to precondition DFT's relaxation, 4 runs (2 atoms): 1 to 11 s each on 4 vCPUs (AMD EPYC), summing to 23 s.", "VASP, vdW-DF3-opt2 relaxation in a fixed cell for the elastic constants, 4 runs (2 atoms, 7,935 k-points): from 98 s (1 step) to 6.7 min (3 steps) on 16 vCPUs (AMD EPYC), summing to 15 min.", "Together these used 4.1 vCPU-hours."]}}